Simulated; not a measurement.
{"formula": "Nb2VB4", "space_group": "Immm", "property": "optical response and colour of a metal", "method": {"name": "r²SCAN", "program": "dft", "known_error": "In our tests on 21 metals, its reflectance near 633 nm missed the measured one by 4 percentage points in the median, but by 19 to 28 in copper, TiN and AuAl₂, and in an earlier test by 38 in VN."}, "notes": ["The spectrum is that of independent particles, without local fields or spin–orbit coupling. The free electrons' damping isn't calculated, but taken as 0.1 eV. The transitions between bands are smeared by 0.1 eV, and their lifetimes, which would smooth peaks and dips, are left out.", "A reflectance is a flat surface's at normal incidence, and the colour is that of its mirror reflection in daylight. They and ε are means over polarisations. The film is free-standing and has that mean ε, and the sunlight is AM1.5G. The sphere is far smaller than the wavelength, and a value for a range is a mean over photon energy.", "The lowest plasmon is taken as the first energy at which ε₁ rises through zero with an ε₂ under 2, or under 5 if that zero is sharp. The strongest peak of energy loss can lie far higher. Over 8 eV ε₁ often grazes zero, so the plasmon can be many eV wide, and another zero could have counted. Its energy hasn't been tested against measurement."], "values": {"unscreened_plasma_energy_of_free_electrons_eV": 5.18, "least_unscreened_plasma_energy_over_polarisations_eV": 4.9, "polarisation_of_plasmon_and_onset": "along a", "lowest_plasmon_eV": 23.22, "interband_onset_eV": null, "reflectance_percent": {"450 nm": 49, "550 nm": 51, "633 nm": 50, "650 nm": 50}, "permittivity_at_633_nm": {"ε1": 4.2, "ε2": 19}, "interband_ε2": {"0.5 eV": 50, "0.75 eV": 36, "1 eV": 31, "1.25 eV": 25, "1.5 eV": 21, "2 eV": 19, "3 eV": 16, "5 eV": 12}, "colour_CIELAB": {"L*": 77, "a*": -2, "b*": 1, "C*": 3}, "sunlight_absorbed_by_an_opaque_piece_percent": 42, "daylight_through_a_10_nm_film_percent": 22, "width_of_hyperbolic_range_eV": 0.0, "absorption_of_a_small_sphere_in_water_um2_per_um3": {"400 to 700 nm": 12, "700 to 1350 nm": 5.8}, "mean_interband_ε2_from_800_to_2500_nm": 31}, "structure": {"cell": {"a": 3.091, "b": 3.229, "c": 13.889}, "sites": [["Nb", "4i", 0, 0, 0.1834], ["V", "2b", 0, 0.5, 0.5], ["B", "4i", 0, 0, 0.3723], ["B", "4j", 0.5, 0, 0.4385]], "relaxed_in": "r²SCAN", "starting_structure": "a calculated one from the Open Quantum Materials Database"}, "ground_state": {"method": "r²SCAN", "program": "dft", "energy_above_hull_meV_per_atom": 73, "magnetic_order": "none"}, "notes_on_the_results": {"notes": ["The free electrons' plasma energy is 5.18 eV (5.5 along a, 5.1 along b and 4.9 along c). The plasmon is given for light polarised along a, where the crystal conducts best. That polarisation's ε₁ first rises through zero at 1.63 eV, but with an ε₂ of 15 that is too damped to count as a plasmon. The lowest zero that is sharp, or has little loss, is the plasmon at 23.22 eV.", "For light polarised along a, the ε₂ of the transitions between bands is already over 1 at 0.3 eV, the lowest energy that is looked at, so no onset is given. A clear window, in which it stays under 1 just above the plasmon, is looked for only where the plasmon lies under 5 eV.", "At 633 nm, depending on the polarisation, it reflects 46% along a, 52% along b and 51% along c, a contrast of 6 points.", "The absorption of a small sphere of it in water has no strong, clear peak between 0.5 and 5 eV, but rises to 40 μm² per μm³ by 5 eV. The sphere's plasmon needs ε₁ near −3.5 and a small ε₂.", "From 5.33 eV to 6.62 eV, ε₁ is negative for one polarisation and positive for another, and that is the widest of several such stretches. But to count as hyperbolic it has to be larger in size than ε₂ in both, and no such range is 0.05 eV wide. Within that stretch it comes nearest at 5.60 eV, where ε is 1.2 + 9.7i along a, −2.0 + 13i along b and 0.14 + 9.7i along c."]}, "run_times": {"this_property": ["r²SCAN single point with independent-particle optics (7 atoms, 1,125 k-points, 67 bands, k·p interpolation between the k-points): 44 s on 4 vCPUs (AMD EPYC)."]}}